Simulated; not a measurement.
{"formula": "La6CoTe2", "space_group": "P-62m", "property": "plasma frequency and Fermi velocity", "method": {"name": "r²SCAN+rVV10", "program": "The DFT code and BoltzTraP2 26.3.1", "known_error": "In our tests on 28 metals, its plasma frequencies missed the measured ones by 13% in the median and were mostly too high, most of all in the magnets Fe and FeSn, at 1.7 and 2.6 times the measured."}, "notes": ["BoltzTraP2 interpolated the bands from 1275 irreducible k-points. The sums over the Fermi surface are at 300 K, without spin–orbit coupling. The plasma frequency is Drude's, unscreened. All electrons are taken to have one mean free path λ, which isn't calculated. Correlations that make electrons heavier are left out.", "These are the figures of the magnetic order that is given, and can change much with that order."], "caution": "The crystal's structure or ground state is in some doubt; see the notes after the results.", "values": {"plasma_frequency_eV": 1.52, "rms_fermi_velocity_1e5_m_per_s": 1.9, "resistivity_times_mean_free_path_1e-16_ohm_m2": 45.0, "lowest_plasma_frequency_eV": 1.13, "highest_plasma_frequency_eV": 2.09, "resistivity_times_mean_free_path_along_best_axis_1e-16_ohm_m2": 26.4, "resistivity_times_mean_free_path_along_worst_axis_1e-16_ohm_m2": 69.5}, "structure": {"cell": {"a": 8.778, "c": 4.016}, "sites": [["La", "3f", 0.4154, 0, 0], ["La", "3g", 0.7668, 0, 0.5], ["Co", "1a", 0, 0, 0], ["Te", "2d", "1/3", "2/3", 0.5]], "relaxed_in": "r²SCAN+rVV10", "starting_structure": "a calculated one from the Alexandria database"}, "ground_state": {"method": "r²SCAN+rVV10", "program": "dft", "energy_above_hull_meV_per_atom": 37, "magnetic_order": "antiferromagnetic", "kind_of_order_is_decided_in_this_method": false}, "notes_on_the_results": {"notes": ["The plasma frequency is 1.13 eV in the ab plane and 2.09 along c, with a root mean square of 1.52. On their own k-mesh, these sums have 0.73 states per eV and atom at the Fermi level.", "The resistivity times λ is 69.5 × 10⁻¹⁶ Ω m² in the ab plane and 26.4 along c, with a harmonic mean of 45.0.", "The remaining notes are on the crystal's structure and ground state.", "The magnetic order is undecided, since the lowest states are too close to rank with confidence. DFT often gives a metal weak moments that the real one lacks, so this one's may not be real.", "In its magnetic order, a distortion strains the crystal by up to 0.2% and shifts atoms by up to 0.03 Å, which is averaged out in the structure that is given."]}, "run_times": {"this_property": ["r²SCAN+rVV10 single point with band energies, 12 runs (18 atoms, 216 k-points, spin-polarised): from 5.8 min (bands at 40 k-points) to 8.9 min (bands at 320 k-points) on 16 vCPUs (AMD EPYC), summing to 89 min.", "BoltzTraP2, band interpolation and Boltzmann transport, 5 runs (18 atoms, 28 bands): from 5 s (40 irreducible k-points) to 20 s (1,275 irreducible k-points) on 4 vCPUs (AMD EPYC), summing to 42 s.", "Together these used 24 vCPU-hours."]}}